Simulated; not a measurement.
{"formula": "Fe3Si4", "space_group": "C2/m", "property": "orbital make-up of the electronic states", "method": {"name": "r²SCAN, with Löwdin's projections of the states", "program": "our DFT code", "known_error": "In our tests on 61 crystals, our DFT code and VASP agreed within 0.05 eV on a centre and 1 point on a share nine times in ten, but another choice of orbitals often changes a share by 10 to 60% of itself, and typically moves a centre by 0.1 eV, or by 0.3 for an early metal's d and 0.7 for a metal's p."}, "notes": ["Our DFT code projects the states on free atoms' orbitals, made orthogonal by Löwdin's method, and our own script averages over energy, so counts and shares are approximate.", "A shell's centre is the mean energy of the middle 80% of its filled states, over all its element's atoms, and its marks are the means around their 10% and 90% points. Its count includes its share of the bonds, so a formally empty shell has one too.", "Energies are from the Fermi level, and states are counted down to −12 eV, or −17 for Si 3p. A shell may have gaps between its marks, so its centre is a mean and needn't be a level. Weight in a distant band can pull a mark far out, and the centre too.", "Densities of states are of both spins, and are converged to about 5%, except beside narrow peaks and in dips. Those at the Fermi level are averaged over about 0.1 eV, so beside a steep edge they take in its tail.", "The rest of the states lies in shells that aren't named, such as most elements' outer s, or in no orbital, as between the atoms. Most metals' empty p shells aren't projected on, so their neighbours' counts and shares take in part of that weight.", "The remaining notes are on the crystal's structure and ground state.", "r²SCAN puts the magnetic metals Cr, Fe and Co too low in energy beside many of their compounds, so one that has been made can seem unstable, most of all where that element is among its competing phases.", "r²SCAN can give a metal moments that are too large, or that the real one lacks, and can choose the wrong order."], "values": {"filled_shells": {"Fe 3d": {"electrons_per_atom": 6.9, "centre_eV": -2.59, "lower_mark_eV": -4.9, "upper_mark_eV": -0.8}, "Si 3p": {"electrons_per_atom": 2.8, "centre_eV": -3.99, "lower_mark_eV": -8.7, "upper_mark_eV": -1.0}}, "states_at_the_fermi_level_per_eV_per_atom": 0.31, "mean_states_per_eV_per_atom_in_ranges_from_the_fermi_level": {"−1.5 to 0 eV": 0.69, "−0.3 to 0 eV": 0.5, "0 to 0.3 eV": 0.33, "0 to 1.5 eV": 0.52}, "shares_at_the_fermi_level_percent": {"Fe 3d": 64, "Si 3p": 26, "the rest": 10}, "states_at_the_fermi_level_per_eV_per_atom_of_its_element": {"Fe 3d": 0.47, "Si 3p": 0.14}}, "structure": {"cell": {"a": 11.083, "b": 3.631, "c": 4.749, "beta": 105.84}, "sites": [["Fe", "2a", 0, 0, 0], ["Fe", "4i", 0.2102, 0, 0.3431], ["Si", "4i", 0.1808, 0, 0.8339], ["Si", "4i", 0.4367, 0, 0.6649]], "relaxed_in": "r²SCAN", "starting_structure": "a guess, made by putting other elements into a known structure and scaling its cell"}, "ground_state": {"method": "r²SCAN", "program": "our DFT code", "energy_above_hull_meV_per_atom": 200, "magnetic_order": "antiferromagnetic"}, "notes_on_the_results": {"notes": ["Within 1.5 eV of the Fermi level the density of states, per eV and atom and averaged over about 0.1 eV, is highest (0.92) at −1.25 eV. Within 1.5 eV of the Fermi level it is lowest (0.29) at +0.05 eV."]}, "run_times": {"this_property": ["Our DFT code, r²SCAN single point with density of states (14 atoms, 10×10×10 k-mesh, 19×19×19 k-mesh for the density of states, spin-polarised): 2.4 min on 16 vCPUs (AMD EPYC)."]}}